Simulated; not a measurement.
{"formula": "Ga2S3", "space_group": "R-3m", "property": "Seebeck coefficient against doping and temperature", "of": {"carriers": "holes"}, "method": {"name": "Boltzmann equation at a constant relaxation time, on HSE06's bands with spin–orbit coupling", "program": "The DFT code and BoltzTraP2 26.3.1", "known_error": "In our tests on 16 doped crystals with gaps under 1 eV in r²SCAN, it missed 66 measured coefficients by 20 μV/K in the median, and nine in ten by under 70. Our tests had bands that were fitted to HSE06's levels at fewer k-points. Our checks add no k-points between the lines that a note describes, so a value can occasionally be off by several times what they show, above all where many bands cross near an edge, as in a supercell."}, "notes": ["Each mass is that of one parabolic band with as many holes and the same conductivity or Seebeck coefficient. Those are of the holes alone, and count the undoped crystal's own among them.", "The values without an axis are for grains of all orientations side by side.", "While one sign of carrier conducts, the coefficient depends on how the relaxation time changes with energy, and not on its length. The second set of values has scattering in proportion to the density of states, which in doped crystals missed measurements by more, nearly always falling short, and sometimes had the wrong sign.", "Doping only moves the Fermi level in the static crystal's bands, which is crude at 10²¹ per cm³. Phonon drag and polarons are left out, and whether the crystal can be so doped or so heated isn't calculated."], "caution": "Some of these results are doubtful; see the notes after them.", "structure": {"cell": {"a": 3.527, "c": 26.258}, "sites": [["Ga", "6c", 0, 0, 0.3979], ["S", "3a", 0, 0, 0], ["S", "6c", 0, 0, 0.2256]], "relaxed_in": "r²SCAN+rVV10", "starting_structure": "a calculated one from the Materials Cloud three-dimensional crystals database, as copied in the data set Massive Atomic Diversity"}, "values": {"net_doping_per_cm3": [1e+18, 1e+19, 1e+20, 1e+21], "seebeck_coefficient_microvolt_per_K": {"300 K": [668, 470, 273, 102], "600 K": [755, 557, 360, 176], "900 K": [293, 600, 412, 221]}, "seebeck_coefficient_with_scattering_by_density_of_states_microvolt_per_K": {"300 K": [644, 446, 248, 59], "600 K": [702, 512, 314, 127], "900 K": [-505, 434, 361, 173]}, "seebeck_coefficient_by_axis_microvolt_per_K": {"a": {"300 K": [701, 503, 310, 159], "600 K": [815, 618, 421, 227], "900 K": [131, 640, 459, 260]}, "c": {"300 K": [658, 459, 261, 72], "600 K": [720, 522, 324, 133], "900 K": [518, 563, 369, 177]}}, "conductivity_over_relaxation_time_1e18_per_ohm_m_s": {"300 K": [0.032, 0.32, 3.2, 29], "600 K": [0.029, 0.29, 2.9, 28], "900 K": [0.047, 0.27, 2.7, 26]}, "conductivity_over_relaxation_time_by_axis_1e18_per_ohm_m_s": {"a": {"300 K": [0.012, 0.12, 1.2, 15], "600 K": [0.016, 0.16, 1.6, 19], "900 K": [0.041, 0.2, 1.9, 21]}, "c": {"300 K": [0.074, 0.73, 7.2, 58], "600 K": [0.055, 0.55, 5.4, 45], "900 K": [0.058, 0.42, 4.1, 36]}}, "undoped_seebeck_coefficient_microvolt_per_K": {"600 K": -453, "900 K": -311}, "undoped_seebeck_coefficient_with_scattering_by_density_of_states_microvolt_per_K": {"600 K": -841, "900 K": -568}, "undoped_seebeck_coefficient_by_axis_microvolt_per_K": {"a": {"600 K": -670, "900 K": -427}, "c": {"600 K": 14, "900 K": -4}}, "undoped_conductivity_over_relaxation_time_1e18_per_ohm_m_s": {"600 K": 0.0011, "900 K": 0.052}, "undoped_conductivity_over_relaxation_time_by_axis_1e18_per_ohm_m_s": {"a": {"600 K": 0.0012, "900 K": 0.057}, "c": {"600 K": 0.0011, "900 K": 0.043}}, "undoped_carriers_of_each_sign_per_cm3": {"600 K": 8900000000000000.0, "900 K": 4.4e+17}, "fermi_level_below_the_valence_band_top_eV": {"300 K": [-0.14, -0.08, -0.02, 0.08], "600 K": [-0.34, -0.22, -0.09, 0.05], "900 K": [-0.54, -0.37, -0.19, 0.01]}, "conductivity_mass_in_electron_masses": {"300 K": [0.87, 0.87, 0.88, 0.97], "600 K": [0.96, 0.96, 0.97, 1.0], "900 K": [1.0, 1.0, 1.1, 1.1]}, "seebeck_mass_in_electron_masses": {"300 K": [3.9, 3.9, 3.8, 3.7], "600 K": [3.8, 3.8, 3.8, 3.9], "900 K": [3.8, 3.8, 3.8, 3.8]}, "highest_power_factor_over_relaxation_time_1e10_W_per_m_K2_s": {"300 K": 32, "600 K": 86, "900 K": 130}, "doping_at_that_power_factor_per_cm3": {"300 K": 4e+20, "600 K": 1e+21, "900 K": 1e+21}, "seebeck_coefficient_at_that_power_factor_microvolt_per_K": {"300 K": 154, "600 K": 176, "900 K": 221}, "gap_of_these_bands_eV": 1.01}, "ground_state": {"method": "r²SCAN+rVV10", "program": "dft", "energy_above_hull_meV_per_atom": 144, "magnetic_order": "none"}, "notes_on_the_results": {"notes": ["HSE06's levels were calculated at every k-point. A rough fit to them, from r²SCAN's bands, served only to choose the first of those k-points.", "The bands have a gap of 1.01 eV, against a gap of 0.53 eV in r²SCAN with spin–orbit coupling.", "Within 0.3 eV of their top, the valence bands have maxima at Γ (one valley) and at a point near k = (0.15, 0, 0.35) (6 valleys, 0.13 eV lower). Here k is in the reciprocal axes of the conventional cell. Valleys with a barrier of under 15 meV between them count as one. Where two bands cross, the interpolation can make the crossing look like a valley.", "The sums count the calculated bands' states within 1.2 eV of the band edges, with BoltzTraP2's limit on the Fermi function's argument (fd._FD_XMAX) set to 60. For the second set, our script finds the mean squared velocity at each energy in bins of 0.005 meV, on up to eight randomly shifted k-meshes.", "BoltzTraP2 interpolated the bands from 2,219 k-points that symmetry leaves distinct, and misses further points near the edges by about 1 meV. The crystal's lattice planes lie up to 8.8 Å apart, so each k-point near a band edge was put on a line of 16 across the zone, at right angles to those planes. As a check, the sums were repeated with lines of half as many, and with a Fourier series that is smoother from one line to the next, each time with other random shifts. That changes the given tables of Seebeck coefficients and conductivities by 3% or less, with a coefficient's size taken as at least 86 μV/K and at most 500.", "The undoped crystal's own electrons and holes change the coefficient by 10 μV/K or more up to 10¹⁹ per cm³ at 900 K, and the second set's often at heavier doping and lower temperature too. Those values hang on the gap, and on giving electrons and holes the same relaxation time.", "The undoped values hang on the gap, and the coefficient above all on the assumption that electrons and holes have the same relaxation time. At 600 K they hold only for a perfect crystal, since a real one's defects can outnumber so few carriers. At 300 K so few carriers cross the gap that they aren't given.", "The highest power factor is sought among the dopings of 10¹⁷ to 10²¹ per cm³ that give the coefficient the carriers' own sign, and leave the Fermi level within 0.5 eV of the gap. At 600 and 900 K it is still rising at one of those limits.", "The remaining notes are on the crystal's structure and ground state.", "The crystal lies 144 meV per atom above another structure of this formula, a measured one (COD 8101056) in space group Cc.", "At its size, the gap in r²SCAN+rVV10 is typically 20 to 40% too narrow, by our tests, and can be under half the real one."]}, "run_times": {"this_property": ["r²SCAN single point, 2 runs (5 atoms): 2 s (100 k-points) and 5 s (512 k-points) on 4 vCPUs.", "r²SCAN single point with band energies, 2 runs (5 atoms, 338 k-points): 4 s (bands at 51 k-points) and 5 s (bands at 144 k-points) on 4 vCPUs.", "r²SCAN+SOC single point with band energies, 3 runs (5 atoms, 256 k-points): from 9 s (bands at 60 k-points) to 15 s (bands at 213 k-points) on 16 vCPUs (AMD EPYC), summing to 37 s.", "r²SCAN+SOC single point with band energies, 3 runs (5 atoms, 256 k-points): from 12 s (bands at 14 k-points) to 18 s (bands at 20 k-points) on 4 vCPUs (AMD EPYC), summing to 47 s.", "Gaussian-process model of a hybrid's correction to the bands, 3 runs: 2 to 3 s each on 4 vCPUs (AMD EPYC), summing to 7 s.", "HSE06+SOC single point with band energies, 13 runs (5 atoms, 100 k-points, light settings): from 52 s (bands at 20 k-points) to 5.1 min (bands at 184 k-points) on 16 vCPUs, summing to 39 min.", "BoltzTraP2, band interpolation and Boltzmann transport, 3 runs (5 atoms, 8 bands): from 28 s (1,119 irreducible k-points) to 62 s (2,219 irreducible k-points) on 4 vCPUs (Intel Xeon), summing to 2.3 min.", "BoltzTraP2, band interpolation and search for valleys (5 atoms, 8 bands, 502 irreducible k-points): 7 s on 4 vCPUs (Intel Xeon).", "Together these used 11 vCPU-hours."]}}